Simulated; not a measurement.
{"series": "The ions of IrH₃₋ₙFₙ, in the gas", "what_changes": "the number of H ligands that F replaces, n", "about": "These values are gathered from the members' own records, and the series may have further members that aren't given here. A pair of members is compared in the methods that have both. The methods disagree on it if two put it in opposite orders, each by more than any stated margin, and it's otherwise too close to tell if one is within that margin. Signs are counted likewise. A percentage is null where the mean size is within the margin. Agreement between methods doesn't show that they're right.", "quantities": [{"quantity": "the vertical ionisation energy, in eV", "methods_and_checks": ["Single points in PySCF, in a triple-zeta basis with diffuse functions (quadruple zeta for CCSD(T)), on ωB97X-D3(BJ) structures, with a shared spin–orbit shift and, unless the value is vertical, zero-point energy. A member may never have been made. The check that follows covers only the members that are marked as within it. On 24 measured vertical ionisation energies of transition metals' compounds (d⁰ and d¹⁰ halides and oxides, metallocenes and two carbonyls), ωB97M-V is off by a mean of 0.22 eV (2.3%), which passes the limit of 5% that was set beforehand, as do its trends."], "members": [{"member": "IrH3", "note": "The spin–orbit shift, which is only rough for a transition metal's ions, is 0.41 eV for this value.", "ωB97M-V": 8.89, "PBE0-D3(BJ)": 8.93, "r²SCAN-D4": 8.95, "B2GP-PLYP-D3(BJ)": 9.0, "CCSD(T)": 9.03}, {"member": "IrH2F", "ωB97M-V": 9.6, "PBE0-D3(BJ)": 9.54, "r²SCAN-D4": 9.45, "B2GP-PLYP-D3(BJ)": 9.63, "CCSD(T)": 9.63}, {"member": "IrHF2", "ωB97M-V": 10.49, "PBE0-D3(BJ)": 10.37, "r²SCAN-D4": 10.25, "B2GP-PLYP-D3(BJ)": 10.47, "CCSD(T)": 10.5}, {"member": "IrF3", "note": "In B2GP-PLYP-D3(BJ), IrF3⁺ at the neutral's structure slid away from the electronic state that it started in.", "ωB97M-V": 11.21, "PBE0-D3(BJ)": 11.05, "r²SCAN-D4": 10.76, "B2GP-PLYP-D3(BJ)": 11.14, "CCSD(T)": 11.19}], "agreement": {"margin": 0.05, "all methods": {"on_each_member's_sign": {"agree": 4, "disagree": 0}, "on_each_pair's_order": {"agree": 6, "disagree": 0}}, "PBE0-D3(BJ) against ωB97M-V": {"on_each_member's_sign": {"agree": 4, "disagree": 0}, "on_each_pair's_order": {"agree": 6, "disagree": 0}, "mean_difference": -0.075, "mean_absolute_difference_as_percent_of_the_mean_size": 0.9, "mean_absolute_difference_in_changes_between_members_as_percent_of_their_mean_size": 8.4}, "r²SCAN-D4 against ωB97M-V": {"on_each_member's_sign": {"agree": 4, "disagree": 0}, "on_each_pair's_order": {"agree": 6, "disagree": 0}, "mean_difference": -0.195, "mean_absolute_difference_as_percent_of_the_mean_size": 2.2, "mean_absolute_difference_in_changes_between_members_as_percent_of_their_mean_size": 20.6}, "B2GP-PLYP-D3(BJ) against ωB97M-V": {"on_each_member's_sign": {"agree": 4, "disagree": 0}, "on_each_pair's_order": {"agree": 6, "disagree": 0}, "mean_difference": 0.0125, "mean_absolute_difference_as_percent_of_the_mean_size": 0.6, "mean_absolute_difference_in_changes_between_members_as_percent_of_their_mean_size": 7.5}, "CCSD(T) against ωB97M-V": {"on_each_member's_sign": {"agree": 4, "disagree": 0}, "on_each_pair's_order": {"agree": 6, "disagree": 0}, "mean_difference": 0.04, "mean_absolute_difference_as_percent_of_the_mean_size": 0.5, "mean_absolute_difference_in_changes_between_members_as_percent_of_their_mean_size": 6.4}}}, {"quantity": "the adiabatic ionisation energy, in eV", "methods_and_checks": ["Single points in PySCF, in a triple-zeta basis with diffuse functions (quadruple zeta for CCSD(T)), on ωB97X-D3(BJ) structures, with a shared spin–orbit shift and, unless the value is vertical, zero-point energy. A member may never have been made. Each ion has the lowest form that any start reached. Other isomers weren't searched for, and may lie lower. The check that follows covers only the members that are marked as within it. On 23 measured adiabatic ionisation energies of transition metals' compounds (small oxides, carbonyls, Cp compounds and three monofluorides), ωB97M-V is off by a mean of 0.22 eV (2.9%), which passes the limit of 5% that was set beforehand, as do its trends."], "members": [{"member": "IrH3", "ωB97M-V": 8.84, "PBE0-D3(BJ)": 8.86, "r²SCAN-D4": 8.9, "B2GP-PLYP-D3(BJ)": 8.92, "CCSD(T)": 8.94}, {"member": "IrH2F", "ωB97M-V": 9.48, "PBE0-D3(BJ)": 9.42, "r²SCAN-D4": 9.37, "B2GP-PLYP-D3(BJ)": 9.5, "CCSD(T)": 9.53}, {"member": "IrHF2", "ωB97M-V": 10.42, "PBE0-D3(BJ)": 10.29, "r²SCAN-D4": 10.2, "B2GP-PLYP-D3(BJ)": 10.41, "CCSD(T)": 10.45}, {"member": "IrF3", "note": "The methods disagree on the spin of IrF3⁺: the quartet is lower in PBE0-D3(BJ) and r²SCAN-D4, by up to 0.18 eV. The relaxed IrF3⁺ is taken as the doublet in every method.", "ωB97M-V": 10.84, "PBE0-D3(BJ)": 10.74, "r²SCAN-D4": 10.63, "B2GP-PLYP-D3(BJ)": 10.74, "CCSD(T)": 10.83}], "agreement": {"margin": 0.05, "all methods": {"on_each_member's_sign": {"agree": 4, "disagree": 0}, "on_each_pair's_order": {"agree": 6, "disagree": 0}}, "PBE0-D3(BJ) against ωB97M-V": {"on_each_member's_sign": {"agree": 4, "disagree": 0}, "on_each_pair's_order": {"agree": 6, "disagree": 0}, "mean_difference": -0.0675, "mean_absolute_difference_as_percent_of_the_mean_size": 0.8, "mean_absolute_difference_in_changes_between_members_as_percent_of_their_mean_size": 7.1}, "r²SCAN-D4 against ωB97M-V": {"on_each_member's_sign": {"agree": 4, "disagree": 0}, "on_each_pair's_order": {"agree": 6, "disagree": 0}, "mean_difference": -0.12, "mean_absolute_difference_as_percent_of_the_mean_size": 1.5, "mean_absolute_difference_in_changes_between_members_as_percent_of_their_mean_size": 13.5}, "B2GP-PLYP-D3(BJ) against ωB97M-V": {"on_each_member's_sign": {"agree": 4, "disagree": 0}, "on_each_pair's_order": {"agree": 6, "disagree": 0}, "mean_difference": -0.0025, "mean_absolute_difference_as_percent_of_the_mean_size": 0.5, "mean_absolute_difference_in_changes_between_members_as_percent_of_their_mean_size": 8.2}, "CCSD(T) against ωB97M-V": {"on_each_member's_sign": {"agree": 4, "disagree": 0}, "on_each_pair's_order": {"agree": 6, "disagree": 0}, "mean_difference": 0.0425, "mean_absolute_difference_as_percent_of_the_mean_size": 0.5, "mean_absolute_difference_in_changes_between_members_as_percent_of_their_mean_size": 5.0}}}, {"quantity": "the adiabatic electron affinity, in eV", "methods_and_checks": ["Single points in PySCF, in a triple-zeta basis with diffuse functions (quadruple zeta for CCSD(T)), on ωB97X-D3(BJ) structures, with a shared spin–orbit shift and, unless the value is vertical, zero-point energy. A member may never have been made. Each ion has the lowest form that any start reached. Other isomers weren't searched for, and may lie lower. The check that follows covers only the members that are marked as within it. On 36 measured adiabatic electron affinities of transition metals' compounds (mostly oxides and carbonyls, with only two halides), ωB97M-V is off by a mean of 0.20 eV (9.8%), which passes the limit of 12% that was set beforehand, as do its trends."], "members": [{"member": "IrH3", "ωB97M-V": 0.96, "PBE0-D3(BJ)": 0.85, "r²SCAN-D4": 0.84, "B2GP-PLYP-D3(BJ)": 0.83, "CCSD(T)": 0.84}, {"member": "IrH2F", "ωB97M-V": 2.27, "PBE0-D3(BJ)": 2.26, "r²SCAN-D4": 2.28, "B2GP-PLYP-D3(BJ)": 2.37, "CCSD(T)": 2.37}, {"member": "IrHF2", "ωB97M-V": 2.43, "PBE0-D3(BJ)": 2.3, "r²SCAN-D4": 2.2, "B2GP-PLYP-D3(BJ)": 2.44, "CCSD(T)": 2.45}, {"member": "IrF3", "note": "The doublet of IrF3⁻ lies too close to its quartet to be sure of its spin.", "ωB97M-V": 2.95, "PBE0-D3(BJ)": 2.83, "r²SCAN-D4": 2.77, "B2GP-PLYP-D3(BJ)": 2.95, "CCSD(T)": 3.01}], "agreement": {"margin": 0.05, "all methods": {"on_each_member's_sign": {"agree": 4, "disagree": 0}, "on_each_pair's_order": {"agree": 5, "disagree": 1}}, "PBE0-D3(BJ) against ωB97M-V": {"on_each_member's_sign": {"agree": 4, "disagree": 0}, "on_each_pair's_order": {"agree": 5, "disagree": 0, "too_close_to_tell": 1}, "mean_difference": -0.0925, "mean_absolute_difference_as_percent_of_the_mean_size": 4.3, "mean_absolute_difference_in_changes_between_members_as_percent_of_their_mean_size": 6.0}, "r²SCAN-D4 against ωB97M-V": {"on_each_member's_sign": {"agree": 4, "disagree": 0}, "on_each_pair's_order": {"agree": 5, "disagree": 1}, "mean_difference": -0.13, "mean_absolute_difference_as_percent_of_the_mean_size": 6.3, "mean_absolute_difference_in_changes_between_members_as_percent_of_their_mean_size": 12.7}, "B2GP-PLYP-D3(BJ) against ωB97M-V": {"on_each_member's_sign": {"agree": 4, "disagree": 0}, "on_each_pair's_order": {"agree": 6, "disagree": 0}, "mean_difference": -0.005, "mean_absolute_difference_as_percent_of_the_mean_size": 2.8, "mean_absolute_difference_in_changes_between_members_as_percent_of_their_mean_size": 11.4}, "CCSD(T) against ωB97M-V": {"on_each_member's_sign": {"agree": 4, "disagree": 0}, "on_each_pair's_order": {"agree": 6, "disagree": 0}, "mean_difference": 0.015, "mean_absolute_difference_as_percent_of_the_mean_size": 3.5, "mean_absolute_difference_in_changes_between_members_as_percent_of_their_mean_size": 11.4}}}, {"quantity": "the peak of the total cross section for ionisation by electrons, in Å²", "methods_and_checks": ["The binary-encounter-Bethe (BEB) model, on PySCF's Hartree–Fock orbitals with its threshold moved to DFT's ionisation energy, or on G₀W₀'s levels from ωB97X-D3(BJ). Both have core potentials beyond Ne. On 1 measured peak cross section of a transition metal's compound, BEB on Hartree–Fock's levels is off by 0.30 Å² (2.0%), but that is too few to judge."], "members": [{"member": "IrH3", "BEB on Hartree–Fock's levels": 9.14, "BEB on G₀W₀'s levels": 9.22}, {"member": "IrH2F", "BEB on Hartree–Fock's levels": 7.58, "BEB on G₀W₀'s levels": 8.82}, {"member": "IrHF2", "BEB on Hartree–Fock's levels": 6.97, "BEB on G₀W₀'s levels": 8.61}, {"member": "IrF3", "BEB on Hartree–Fock's levels": 7.19, "BEB on G₀W₀'s levels": 9.1}], "agreement": {"BEB on G₀W₀'s levels against BEB on Hartree–Fock's levels": {"on_each_member's_sign": {"agree": 4, "disagree": 0}, "on_each_pair's_order": {"agree": 5, "disagree": 1}, "mean_difference": 1.22, "mean_absolute_difference_as_percent_of_the_mean_size": 15.8, "mean_absolute_difference_in_changes_between_members_as_percent_of_their_mean_size": 85.4}}}, {"quantity": "the mean static electronic polarisability, in Å³", "methods_and_checks": ["ωB97M-V without its VV10 term, in PySCF, with all electrons in x2c-TZVPPall and diffuse functions. The polarisability is the electronic part alone, from the dipole in small static fields. The check that follows covers only the members that are marked as within it. On 16 measured polarisabilities (of hydrides, halides, three metallocenes and OsO4), ωB97M-V is off by a mean of 0.31 Å³ (3.6%), which passes the limit of 6% that was set beforehand, as do its trends."], "members": [{"member": "IrH3", "ωB97M-V": 5.72}, {"member": "IrH2F", "ωB97M-V": 5.71}, {"member": "IrHF2", "ωB97M-V": 5.62}, {"member": "IrF3", "ωB97M-V": 5.58}]}]}